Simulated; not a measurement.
{"formula": "Sr4CdF10", "space_group": "I4/m", "property": "Bader charges", "method": {"name": "r²SCAN, with Bader's analysis of the density", "program": "our DFT code", "known_error": "In our tests on over 100 crystals, our DFT code's and VASP's mean charges of an element differed by 0.01 e in the median, and by about 0.3 e at most, in perchlorates, where our DFT code's match a calculation with all the electrons."}, "notes": ["A Bader charge is not an oxidation state: in a salt it's usually smaller, and in an alloy it also counts how the atoms share the space.", "Our own script averages the atoms' charges, and gives any maximum of the density on a bond between two like atoms of a non-metal or metalloid to those atoms.", "The remaining notes are on the crystal's structure and ground state.", "The gap of a halide in r²SCAN is typically 25 to 35% too narrow, by our tests."], "values": {"mean_charges_e": {"Sr": 1.72, "Cd": 1.54, "F": -0.84}, "mean_basin_volumes_Å3": {"Sr": 16.2, "Cd": 14.4, "F": 15.1}}, "structure": {"cell": {"a": 9.024, "c": 5.714}, "sites": [["Sr", "8h", 0.2024, 0.3993, 0], ["Cd", "2a", 0, 0, 0], ["F", "4d", 0, 0.5, 0.25], ["F", "16i", 0.0972, 0.1931, 0.2408]], "relaxed_in": "r²SCAN", "starting_structure": "a calculated one from the Alexandria database"}, "ground_state": {"method": "r²SCAN", "program": "our DFT code", "energy_above_hull_meV_per_atom": 14, "magnetic_order": "none"}, "run_times": {"this_property": ["Our DFT code, r²SCAN single point with Bader charges (15 atoms, 160 k-points): 29 s on 4 vCPUs (Intel Xeon)."]}}